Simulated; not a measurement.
{"formula": "BaSr2Hf2O7", "space_group": "I4/mmm", "property": "Seebeck coefficient against doping and temperature", "of": {"carriers": "holes"}, "method": {"name": "Boltzmann equation at a constant relaxation time, on HSE06's bands with spin–orbit coupling, as our own script fitted them to its levels and r²SCAN's", "program": "The DFT code and BoltzTraP2 26.3.1", "known_error": "In our only tests with gaps over 1 eV in r²SCAN, on three oxides and TiCoSb, whose gaps reach 2.2 eV, it fell short of all 14 measured coefficients, typically by a third. Our checks add no k-points between the lines that a note describes, so a value can occasionally be off by several times what they show, above all where many bands cross near an edge, as in a supercell."}, "notes": ["Each mass is that of one parabolic band with as many holes and the same conductivity or Seebeck coefficient.", "The values without an axis are for grains of all orientations side by side.", "While one sign of carrier conducts, the coefficient depends on how the relaxation time changes with energy, and not on its length. The second set of values has scattering in proportion to the density of states, which in doped crystals missed measurements by more, nearly always falling short, and sometimes had the wrong sign.", "Doping only moves the Fermi level in the static crystal's bands, which is crude at 10²¹ per cm³. Phonon drag and polarons are left out, and whether the crystal can be so doped or so heated isn't calculated.", "The remaining notes are on the crystal's structure and ground state.", "The gap in r²SCAN is typically 20 to 30% too narrow, by our tests."], "caution": "Some of these results are doubtful; see the notes after them.", "values": {"net_doping_per_cm3": [1e+18, 1e+19, 1e+20, 1e+21], "seebeck_coefficient_microvolt_per_K": {"300 K": [616, 418, 226, 93], "600 K": [738, 540, 345, 176], "900 K": [812, 613, 416, 231]}, "seebeck_coefficient_with_scattering_by_density_of_states_microvolt_per_K": {"300 K": [560, 362, 169, 9], "600 K": [653, 455, 258, 81], "900 K": [721, 523, 326, 140]}, "seebeck_coefficient_by_axis_microvolt_per_K": {"a": {"300 K": [622, 425, 233, 99], "600 K": [748, 550, 355, 184], "900 K": [825, 626, 430, 244]}, "c": {"300 K": [609, 411, 217, 84], "600 K": [726, 528, 333, 165], "900 K": [794, 595, 398, 212]}}, "conductivity_over_relaxation_time_1e18_per_ohm_m_s": {"300 K": [0.016, 0.16, 1.5, 9.7], "600 K": [0.01, 0.1, 0.98, 8.1], "900 K": [0.0073, 0.073, 0.72, 6.5]}, "conductivity_over_relaxation_time_by_axis_1e18_per_ohm_m_s": {"a": {"300 K": [0.012, 0.12, 1.2, 8.3], "600 K": [0.0083, 0.083, 0.81, 6.9], "900 K": [0.0063, 0.063, 0.62, 5.7]}, "c": {"300 K": [0.023, 0.23, 2.2, 13], "600 K": [0.014, 0.14, 1.3, 10], "900 K": [0.0093, 0.092, 0.91, 8.0]}}, "fermi_level_below_the_valence_band_top_eV": {"300 K": [-0.13, -0.06, 0.0, 0.1], "600 K": [-0.32, -0.2, -0.08, 0.06], "900 K": [-0.55, -0.37, -0.19, 0.0]}, "conductivity_mass_in_electron_masses": {"300 K": [1.8, 1.8, 1.9, 2.9], "600 K": [2.8, 2.8, 2.9, 3.5], "900 K": [3.9, 3.9, 3.9, 4.3]}, "seebeck_mass_in_electron_masses": {"300 K": [2.6, 2.6, 2.6, 3.3], "600 K": [3.3, 3.3, 3.4, 3.9], "900 K": [3.9, 3.9, 3.9, 4.2]}, "highest_power_factor_over_relaxation_time_1e10_W_per_m_K2_s": {"300 K": null, "600 K": 25, "900 K": 35}, "doping_at_that_power_factor_per_cm3": {"300 K": null, "600 K": 1e+21, "900 K": 1e+21}, "seebeck_coefficient_at_that_power_factor_microvolt_per_K": {"300 K": null, "600 K": 176, "900 K": 231}, "gap_of_these_bands_eV": 5.15}, "structure": {"cell": {"a": 4.137, "c": 21.031}, "sites": [["Ba", "2a", 0, 0, 0], ["Sr", "4e", 0, 0, 0.1869], ["Hf", "4e", 0, 0, 0.3986], ["O", "2b", 0, 0, 0.5], ["O", "4e", 0, 0, 0.301], ["O", "8g", 0, 0.5, 0.1008]], "relaxed_in": "r²SCAN", "starting_structure": "a calculated one, made by putting other elements into a structure from the Materials Project or the Crystallography Open Database and relaxing it with the learned potential PET-OMat"}, "ground_state": {"method": "r²SCAN", "program": "dft", "energy_above_hull_meV_per_atom": 12, "magnetic_order": "none"}, "notes_on_the_results": {"notes": ["The bands are r²SCAN's, corrected by a fit to HSE06's own levels at 36 k-points. Near the edges the fit misses a point that is left out of it by about 4 meV, on average.", "The bands have a gap of 5.15 eV, against a gap of 4.16 eV in r²SCAN with spin–orbit coupling.", "Within 0.3 eV of their top, the valence bands have maxima at the zone-boundary point k = (0.5, 0.5, 0) (2 valleys), at Γ (one valley, 0.14 eV lower) and at Γ (one valley, 0.20 eV lower). Here k is in the reciprocal axes of the conventional cell. Valleys with a barrier of under 15 meV between them count as one. Where two bands cross, the interpolation can make the crossing look like a valley.", "The sums count the calculated bands' states within 1.2 eV of the band edges, with BoltzTraP2's limit on the Fermi function's argument (fd._FD_XMAX) set to 60. For the second set, our script finds the mean squared velocity at each energy in bins of 0.005 meV, on up to eight randomly shifted k-meshes.", "BoltzTraP2 interpolated the bands from 294 k-points that symmetry leaves distinct, and misses further points near the edges by about 1 meV. The crystal's lattice planes lie up to 10.5 Å apart, so each k-point near a band edge was put on a line of 12 across the zone, at right angles to those planes. As a check, the sums were repeated with lines of half as many, and with a Fourier series that is smoother from one line to the next, each time with other random shifts. That changes the given tables of Seebeck coefficients and conductivities by 5% or less, with a coefficient's size taken as at least 86 μV/K and at most 500. Any that it changes by over 5%, or doesn't give, is null, as is an axis's coefficient wherever its conductivity is. So is any mass or power factor that rests on one, or itself changes by over 10%, or whose best doping isn't settled.", "The highest power factor is sought among the dopings of 10¹⁷ to 10²¹ per cm³ that give the coefficient the carriers' own sign, and leave the Fermi level within 0.5 eV of the gap. At 600 and 900 K it is still rising at one of those limits."]}, "run_times": {"this_property": ["r²SCAN+SOC single point with band energies, 3 runs (12 atoms, 64 k-points): from 24 s (bands at 30 k-points) to 50 s (bands at 59 k-points) on 16 vCPUs (Intel Xeon), summing to 2.0 min.", "r²SCAN+SOC single point with band energies (12 atoms, 64 k-points, bands at 6 k-points): 36 s on 4 vCPUs (Intel Xeon).", "Gaussian-process model of a hybrid's correction to the bands, 3 runs: 1 to 2 s each on 4 vCPUs (AMD EPYC), summing to 5 s.", "HSE06+SOC single point with band energies, 2 runs (12 atoms, 25 k-points, light settings): 1.7 min (bands at 12 k-points) and 3.1 min (bands at 18 k-points) on 16 vCPUs (Intel Xeon).", "r²SCAN+SOC single point with band energies, 2 runs (12 atoms, 64 k-points, bands at 80 k-points): 51 to 52 s each on 16 vCPUs (Intel Xeon).", "BoltzTraP2, band interpolation and Boltzmann transport, 3 runs (12 atoms, 15 bands): from 25 s to 25 s (both of those: 294 irreducible k-points) on 4 vCPUs (AMD EPYC), summing to 75 s.", "BoltzTraP2, band interpolation and search for valleys (12 atoms, 15 bands, 140 irreducible k-points): 4 s on 4 vCPUs (AMD EPYC).", "Together these used 2.4 vCPU-hours."]}}